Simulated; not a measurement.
{"film": "amorphous In–Ga oxide (In:Ga = 1:5)", "defect": "an oxygen vacancy", "method": "Plane-wave PAW DFT in VASP 6.6.1, with the potentials In_d, Ga_d_GW, Zn, O and H, at 450 eV, in a periodic amorphous cell of about 72 metal atoms, made self-consistent at the one k-point (¼, ¼, ¼). Each run begins with a rough one in PBEsol, which in a charged cell gives a BRMIX warning, as it starts from neutral atoms. Every run is a single point at a structure that r²SCAN relaxed in our DFT code, in a cell that a learned potential had quenched. A defect's structure is a minimum from a search about one site. It needn't be the lowest there, nor its charge the stable one. The cell has one defect for about 100 O, and a uniform background cancels any charge. Its O are matched to the perfect film's by the least movement, which also names any vacant site, and a distance from the defect is from the nearest of that site and its H. r²SCAN and LAK are meta-GGAs, and HSE06 is a screened hybrid. A quadrupole coupling, as NMR sees it, is C_Q = eQV_zz/h, where V_zz is the largest principal value in size of the electric field gradient at the nucleus, with the atoms at rest and no spin. η is that tensor's asymmetry, from 0 to 1, and near 1 the sign of C_Q means little. Q is 2.85783 for ²H, −25.58 for ¹⁷O, 772 for ¹¹⁵In, 107 for ⁷¹Ga and 122 for ⁶⁷Zn, in mb (Pyykkö, Mol. Phys. 116, 1328, 2018), the last good to 8%. The cores are frozen, so their polarisation is left out. The atoms described are any H, any hydroxyl's O, the nearest metal to any H on metal and, where electrons are trapped, the nearby metal or pair of metals whose spheres gain most s electrons in r²SCAN. Beside an H, those must also match the metals that hold the electrons in our DFT code. If that leaves no O or no metal, the most changed one is added, which is that within 4 Å whose 1s level the defect moves most, up or down. In, Ga and Zn count as bonded to O within 2.65, 2.35 and 2.5 Å, and to H within 2.45, 2.2 and 2.25, and H to O within 1.3.", "film's_making": "The film is modelled by 8 cubic, periodic and stoichiometric cells of 180 atoms, with no surface and no hydrogen of their own. A learned potential cooled each from a melt, at 10 K/ps from 1,900 to 700 K, at no pressure. r²SCAN relaxed the cells to zero pressure, though a cube keeps a shear stress of about 1 GPa, and aged them: it put a vacancy (neutral, and +2) or a proton at each O, or a hydride beside each metal atom, relaxed, undid that and relaxed again, and kept any form that was over 0.04 eV lower with no O–O or metal–metal bond. A wider search can still find lower ones. A sputtered or ALD film isn't made so, and its structure may differ.", "known_errors": "Against PySCF's r²SCAN with all electrons in 11 small molecules, the gradients at In, Ga and Zn were on average 10 to 12% too small with the usual potentials, and 2 to 4% with semicore ones, which free the next s and p shells. With either they were about 4% too small at O, and 3% too large at H. In four cells of amorphous InGaZnO₄, semicore potentials raised In's by 10%, Ga's by 9% and Zn's by 4%. No value here is corrected for that. In five defects' cells with the usual potentials, a cutoff of 600 eV or four k-points moved an element's in r²SCAN by under 1% on average. No larger cell was tried, and no second code has repeated a film.", "lab_check": "Against seven measured couplings of Zn, Ga and O in crystalline oxides and hydroxides, r²SCAN's median miss was 20%, which misses our bar of 15%, LAK's 20% and HSE06's 18%. r²SCAN's were 20 to 26% too small at three Ga, 43% at the one Zn, and up to 17% too large at three O. With semicore potentials, which we tried afterwards, its median miss was 18%. We found none at In or H, or in a film.", "series": "Quadrupole couplings: oxygen vacancies in amorphous In–Ga oxide (In:Ga = 1:5)", "cell": {"name": "cell 4, site 106", "atoms_with_no_defect": "In12 Ga60 O108", "side_Å": 13.06, "film's_density_g/cm³": 5.5}, "charge": "0", "metals_about_the_vacant_site_in_the_perfect_film": "Ga4", "atoms_within_4_Å_of_the_defect_or_described_below,_by_their_numbers_in_this_cell,_xyz_in_Å": "the vacant site: 0.00 0.00 0.00; Ga 34: -0.37 0.95 1.12; Ga 62: -0.41 -1.91 -0.02; Ga 22: -0.18 0.42 -2.28; O 77: -0.39 -1.45 -1.83; Ga 46: 2.30 0.73 0.10; O 96: 1.54 1.06 -1.64; O 157: 1.00 2.21 0.82; O 132: 2.50 -1.14 -0.29; O 86: -2.12 -1.70 0.87; O 172: 0.83 -2.40 1.41; O 82: -0.38 -0.01 2.92; O 159: 2.36 0.14 1.92; Ga 19: -1.85 -0.99 2.54; O 115: -2.01 0.70 -2.56; O 122: -1.75 2.06 2.04; Ga 59: 2.57 -1.70 1.67; O 120: -1.89 3.05 -0.61; O 99: -0.43 -3.75 -0.42; O 152: -0.37 2.57 -2.77", "nuclei": [{"nucleus": "¹⁷O of atom 82", "is": "the most changed O within 4 Å", "neighbours_(and_how_many_O_each_metal_has)": "Ga at 1.81 Å (4 O), Ga at 1.84 Å (4 O), Ga at 2.04 Å (3 O)", "from_the_defect_Å": 2.94, "in_the_perfect_film": "Ga at 1.83 Å (4 O), Ga at 1.87 Å (4 O), Ga at 1.89 Å (4 O)", "moved_from_there_Å": 0.07, "in_the_perfect_film_in_r²SCAN": {"C_Q_MHz": 6.48, "η": 0.4}, "C_Q_MHz": {"r²SCAN": 5.75, "LAK": 5.39, "HSE06": 5.96}, "η": {"r²SCAN": 0.73, "LAK": 0.74, "HSE06": 0.74}}, {"nucleus": "⁷¹Ga of atom 34", "is": "a metal with a share of the trapped electrons", "neighbours": "O at 1.89, 2.00 and 2.04 Å; nearest metal Ga at 2.83 Å", "from_the_defect_Å": 1.51, "in_the_perfect_film": "O at 1.79, 1.86, 1.89 and 1.91 Å; nearest metal Ga at 2.93 Å", "moved_from_there_Å": 0.42, "s_electrons_gained_in_r²SCAN": 0.18, "in_the_perfect_film_in_r²SCAN": {"C_Q_MHz": 28.1, "η": 0.63}, "C_Q_MHz": {"r²SCAN": 26.6, "LAK": 27.5, "HSE06": 27.4}, "η": {"r²SCAN": 0.76, "LAK": 0.79, "HSE06": 0.78}}], "other_atoms_within_4_Å": {"columns": "the atom (and its neighbours), its distance from the defect in Å, C_Q in MHz in the perfect film in r²SCAN, the same here in r²SCAN, LAK and HSE06, and η here in r²SCAN", "rows": ["Ga 62 (4 O, was 5 O) 1.95 19.7 13.6 13.8 14.2 0.62", "Ga 22 (5 O) 2.33 -11.5 -14.5 -14.7 -15.0 0.23", "O 77 (Ga3) 2.36 5.01 6.23 5.78 6.44 0.57", "Ga 46 (5 O) 2.41 -22.4 -13.7 -14.0 -14.0 0.50", "O 96 (In2Ga2) 2.49 -2.33 -3.28 -3.19 -3.32 0.84", "O 157 (InGa2, was InGa) 2.56 5.54 5.85 5.51 6.06 0.69", "O 132 (Ga3) 2.76 4.84 4.49 4.21 4.64 0.98", "O 86 (InGa2) 2.86 5.78 6.07 5.68 6.35 0.31", "O 172 (Ga3) 2.90 4.89 5.27 4.90 5.44 0.46", "O 159 (Ga3) 3.04 4.71 4.61 4.37 4.74 0.30", "Ga 19 (4 O) 3.30 27.5 26.9 26.9 27.9 0.56", "O 115 (Ga3) 3.32 5.49 5.19 -4.87 5.40 0.97", "O 122 (Ga3) 3.38 5.31 5.03 4.73 5.20 0.24", "Ga 59 (5 O) 3.51 -25.5 -21.7 -21.8 -22.7 0.72", "O 120 (Ga3) 3.64 4.25 4.22 3.99 4.39 0.58", "O 99 (Ga3) 3.80 3.12 3.02 2.78 3.14 0.73", "O 152 (InGa3, was InGa2) 3.80 4.06 1.83 1.71 2.00 0.70"]}, "run_times": ["r²SCAN ground state, with core levels and field gradients, in VASP, 2 runs (179 to 180 atoms): 647 to 686 s each on 16 vCPUs (Intel Xeon).", "LAK ground state, with core levels and field gradients, in VASP (179 atoms): 767 s on 16 vCPUs (AMD EPYC).", "HSE06 ground state, with core levels and field gradients, in VASP (179 atoms): 3,566 s on 16 vCPUs (AMD EPYC)."]}